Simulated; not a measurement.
{"defect": "interstitial H", "place": "1.2 Å into the amorphous La₂O₃ from interface 1, amorphous La₂O₃ under amorphous HfO₂", "stack": "amorphous La₂O₃ on amorphous HfO₂", "series": ["interstitial H in a stack of amorphous La₂O₃ on amorphous HfO₂, by its depth at interface 1, amorphous La₂O₃ under amorphous HfO₂"], "model": "The clean cell has 210 atoms and is 11.0 × 11.0 Å in the plane. It repeats 13 Å of amorphous La₂O₃ and 12 Å of amorphous HfO₂, with no vacuum. The periodic stack has 13 Å of amorphous La₂O₃ and 12 Å of amorphous HfO₂, with two abrupt interfaces and no hydrogen. Both glasses were melted and quenched together, with walls to keep their cations from mixing, on the learned potential NEP89, and then annealed on the learned potential PET-MAD, while a restraint kept the layers from polarising along the normal. This one was chosen from 8 that r²SCAN relaxed, by their energies, gaps, built-in fields and odd coordinations. r²SCAN aged it by keeping whichever of 280 local disturbances lowered it, and relaxed its atoms and its period at a fixed area. It is one model of many possible local structures.", "method": "Plane-wave PAW DFT in our DFT code, with waves that fade out about a cutoff of 510 eV and end at 561, the one k-point (¼, ¼, ¼) and 0.01 eV of Gaussian smearing. The meta-GGA r²SCAN and the screened hybrid HSE06 each relaxed all the atoms, at a fixed lattice. The learned potential PET-MAD, which knows no charge, relaxed 70 starts near this site and proposed 32 forms. Rough neutral single points, and then the relaxed states' orbitals, suggested which charges could be stable with the Fermi level between about -0.7 and 5.0 eV on HSE06's scale below. No charge past ±4 was tried, nor past ±2 in a cell that differs from the clean one only by an O atom or an added H. r²SCAN relaxed the likeliest forms, and some that were built by rule, with the charge +1, 0, −1 or −2. In each charge that it held, it also relaxed any new form among the lowest two that another learned potential found from those forms and 32 or more distortions. That search had two rounds, whose starts and forms are counted together, repeats included. The second had more and other distortions, and handed up to twice as many forms to r²SCAN. HSE06 relaxed the lowest of them and further starts, with the charge +1, 0 or −1. Each charge's lowest state was then solved again, in every functional, with a free spin and a search for lower electronic states. A charge counts only if it stays at the defect. Its periodic images are removed by this study's own solution of Komsa and Pasquarello's model, with a Gaussian charge and a fitted dipole between layers of calculated permittivity, lined up at the far atoms. As a check, HSE06 relaxed each state again in a cell of twice the area, without that search. A layer's band edges are calculated apart, in the same functional on a k-mesh, and lined up by the potential at its inner atoms. They are the bulk material's, and lack a thin layer's confinement, though a monolayer's are those of the lone sheet. A crystal's have r²SCAN's shift from spin–orbit coupling, which nothing else has, and a glass's lie in the tails of its bands. No energy has vibrations or temperature.", "known_errors": "Against 10 measured levels of dangling bonds at Si and SiC under SiO₂, HSE06 was 0.58 eV off on average (28% of the gap). That failed our check, as it did no better between like cases than predicting no change. On Si its +1/0 levels were on average 0.31 eV too low (28%), and its 0/−1 levels 0.13 eV too high (12%). On SiC those of a C adatom over a second-layer C, which may not be the measured centre, were 2.01 eV too high (62%). Against 46 measured levels of main-group defects in bulk crystals, placed in the middle of such stacks' channels, HSE06 gave a value for 43, and was 0.13 eV off on average (7% of the gap). That missed our marks, but beat predicting no change between like cases. Against 24 measured levels of transition metals placed likewise, HSE06 was 0.18 eV off on average (13% of the gap). That passed our check. Against 9 measured levels in insulators, which are less surely assigned, HSE06 gave a value for 7, and was 0.54 eV off on average (8% of the insulator's calculated gap), mostly too low. That missed our marks, but beat predicting no change between like cases. Against 36 measured valence offsets at insulators, HSE06 was 0.73 eV off on average (36% of their size), mostly too low. That missed our marks, but beat predicting no change between like cases. HSE06's isotropic hyperfine couplings were a median of 22% from 9 measured ones. That missed our marks, but beat predicting no change between like cases. A 4×4 k-mesh moved r²SCAN's formation energies of seven defects by up to 0.03 eV (about 1%) in a stack on Si that is 12 Å wide, and a Si vacancy's by 0.18 eV (about 5%) in one of 11 Å. The search for forms had one round unless the method says two, and it can miss a lower one, above all in a glass. After one round, a harder search put some charge over 0.1 eV lower in r²SCAN in 18 of 70 random defects, by 0.55 eV on average (19% of those formation energies) and up to 1.3. After two, a third round did so in 8 of 50 others, by 0.47 eV on average (23% of those formation energies) and up to 1.0. A state with fewer than two unpaired electrons had our DFT code's light search for lower electronic states, and its standard one lowered none of 180 such states. In 139 defects, VASP's r²SCAN levels on the same structures differed by 0.02 eV on average (0.8% of the first layer's HSE06 gap).", "notes": ["In HSE06 these atoms have left their sites in the clean stack, by up to 1.7 Å: in charge +1, O51; in charge 0, O75. The energies and levels of such a charge include that rearrangement.", "In HSE06's charge 0 the H is no atom or hydride, but still a proton on an anion, and each electron beyond charge +1 lies on the stack's own atoms beside it.", "In HSE06's charge 0 and −1 the atoms that have moved or rebonded reach nearly or right across the cell, so that form may need its own periodic images. ", "In the cell of twice the area, the stack rearranged far from the defect in charge +1, so that gives no check."], "conventions": "Edges, levels and orbitals count from each functional's own valence edge of amorphous La₂O₃, where that layer comes nearest to the defect. A formation energy has the Fermi level there, and exchanges atoms with H₂ molecules. Atoms keep their numbers in the clean stack. The near atoms' places count from the defect's centre, with z across the layers. Each is at its periodic image nearest that, so a bond may cross the cell's edge. An IAO charge is an atom's charge in our DFT code's intrinsic atomic orbitals. A distortion includes any shift of whole layers against each other, which so small a cell can exaggerate.", "band_edges_eV": {"HSE06": {"amorphous La₂O₃": {"valence": 0.0, "conduction": 4.72}, "amorphous HfO₂": {"valence": -0.69, "conduction": 4.87}}, "HISS": {"amorphous La₂O₃": {"valence": 0.0, "conduction": 5.35}, "amorphous HfO₂": {"valence": -0.85, "conduction": 5.51}}, "TASK": {"amorphous La₂O₃": {"valence": 0.0, "conduction": 4.85}, "amorphous HfO₂": {"valence": -0.68, "conduction": 4.64}}, "r²SCAN": {"amorphous La₂O₃": {"valence": 0.0, "conduction": 3.73}, "amorphous HfO₂": {"valence": -0.58, "conduction": 3.87}}}, "lowest held charges as the Fermi level rises through the gap of amorphous La₂O₃": {"HSE06": ["+1", "−1"], "HISS": ["+1", "−1"], "TASK": ["+1", "−1"], "r²SCAN": ["+1", "−1"]}, "charge_transition_levels": [{"charges": "+1/0", "eV": {"HSE06": 4.11, "HISS": 4.73, "TASK": 3.6, "r²SCAN": 3.33}, "against amorphous La₂O₃": {"in the gap": ["HSE06", "HISS", "TASK", "r²SCAN"]}, "in_HSE06": {"both_charges_can_be_the_lowest": false, "mass_weighted_distortion_angstrom_root_u": 25.4, "note": "The two charges differ in their bonds, so the distortion and any relaxation energy include that rebonding, which may have a barrier.", "from the edges of amorphous La₂O₃, eV": {"over_valence": 4.11, "under_conduction": 0.62}, "from the edges of amorphous HfO₂, eV": {"over_valence": 4.8, "under_conduction": 0.76}, "at the fixed atoms of charge 0": {"vertical_level_eV": 2.65, "relaxation_energy_eV": 1.46}}}, {"charges": "+1/−1", "eV": {"HSE06": 3.01, "HISS": 3.55, "TASK": 2.26, "r²SCAN": 2.27}, "against amorphous La₂O₃": {"in the gap": ["HSE06", "HISS", "TASK", "r²SCAN"]}, "in_HSE06": {"both_charges_can_be_the_lowest": true, "mass_weighted_distortion_angstrom_root_u": 27.0, "note": "The two charges differ in their bonds, so the distortion and any relaxation energy include that rebonding, which may have a barrier.", "from the edges of amorphous La₂O₃, eV": {"over_valence": 3.01, "under_conduction": 1.71}, "from the edges of amorphous HfO₂, eV": {"over_valence": 3.7, "under_conduction": 1.85}}}, {"charges": "0/−1", "eV": {"HSE06": 1.92, "HISS": 2.37, "TASK": 0.92, "r²SCAN": 1.21}, "against amorphous La₂O₃": {"in the gap": ["HSE06", "HISS", "TASK", "r²SCAN"]}, "in_HSE06": {"both_charges_can_be_the_lowest": false, "mass_weighted_distortion_angstrom_root_u": 24.8, "note": "The two charges differ in their bonds, so the distortion and any relaxation energy include that rebonding, which may have a barrier.", "from the edges of amorphous La₂O₃, eV": {"over_valence": 1.92, "under_conduction": 2.8}, "from the edges of amorphous HfO₂, eV": {"over_valence": 2.61, "under_conduction": 2.95}, "at the fixed atoms of charge 0": {"vertical_level_eV": 4.85, "relaxation_energy_eV": 2.92}, "at the fixed atoms of charge −1": {"vertical_level_eV": -0.18, "relaxation_energy_eV": 2.1}}}], "U = E(q+1) + E(q−1) − 2E(q), in eV, by q": {"0": {"HSE06": -2.19, "HISS": -2.35, "TASK": -2.68, "r²SCAN": -2.12}}, "charge_states": [{"charge": "+1", "formation_energy_eV": {"HSE06": -3.19, "HISS": -3.83, "r²SCAN": -2.37}, "in_HSE06": {"net_spin_moment_mu_B": 0, "atoms": [{"atom": "H211", "bonds_angstrom": {"O56": 0.966}, "iao_charge": 0.36}, {"atom": "La3", "bonds_angstrom": {"O37": 2.285, "O49": 2.355, "O156": 2.395, "O166": 2.502, "O67": 2.59, "O56": 2.683, "O81": 2.902}, "iao_charge": 1.06, "iao_charge_in_the_clean_stack": 1.1}, {"atom": "O38", "bonds_angstrom": {"La29": 2.285, "La23": 2.42, "La13": 2.656, "La18": 2.767, "La10": 2.897}, "iao_charge": -0.71, "iao_charge_in_the_clean_stack": -0.69}, {"atom": "La13", "bonds_angstrom": {"O204": 2.283, "O69": 2.358, "O37": 2.374, "O76": 2.442, "O38": 2.656, "O44": 2.868}, "iao_charge": 1.07, "iao_charge_in_the_clean_stack": 1.11}, {"atom": "O41", "bonds_angstrom": {"La25": 2.379, "La6": 2.507, "La31": 2.532, "La27": 2.63}, "bond_angles_degrees": [87.8, 99.8, 100.1, 104.7, 111.3, 149.3], "iao_charge": -0.77, "iao_charge_in_the_clean_stack": -0.76}, {"atom": "La14", "bonds_angstrom": {"O181": 2.298, "O57": 2.375, "O79": 2.399, "O76": 2.405, "O197": 2.442}, "iao_charge": 1.11, "iao_charge_in_the_clean_stack": 1.14}, {"atom": "O47", "bonds_angstrom": {"La2": 2.32, "La21": 2.406, "La4": 2.565, "La26": 2.698}, "bond_angles_degrees": [92.2, 93.2, 94.5, 95.6, 121.9, 143.3], "iao_charge": -0.75, "iao_charge_in_the_clean_stack": -0.78}, {"atom": "La18", "bonds_angstrom": {"O51": 2.27, "O66": 2.309, "O181": 2.344, "O44": 2.362, "O38": 2.767}, "iao_charge": 1.06, "iao_charge_in_the_clean_stack": 1.14}], "new_bonds_angstrom": {"La3–O81": 2.9, "La15–O51": 2.53, "La21–O56": 2.94, "La26–O47": 2.7, "La27–O41": 2.63, "La32–O147": 2.92, "La35–O80": 2.84, "O56–H211": 0.97}, "broken_bonds_angstrom": {"La3–O38": 3.71, "La13–O41": 4.06, "La14–O47": 4.04, "La18–O37": 3.49, "La18–O56": 3.91, "La23–O51": 4.15}, "largest_move_of_a_host_atom_angstrom": {"within 5 Å": 1.56, "beyond": 0.9}, "included_correction_for_periodic_images_eV": -0.01, "near_atoms_angstrom": {"O200": [0.64, -0.36, 0.59], "Hf92": [0.99, 1.08, 1.9], "H211": [-0.76, -2.22, -0.65], "La15": [1.07, -0.74, -2.19], "O75": [0.68, 1.55, -2.09], "O62": [1.31, 2.36, 0.47], "O135": [-1.02, 1.81, 1.93], "O56": [-0.73, -2.46, -1.58], "La22": [1.64, -2.24, 1.4], "La26": [-0.88, 2.98, -0.49], "La29": [-2.67, -0.23, -2.15], "O85": [-0.8, -2.72, 2.0], "O67": [-3.13, -1.51, -0.07], "O193": [3.22, -0.27, -1.38], "O42": [2.81, 0.0, 2.44], "O51": [-0.85, -0.13, -3.72], "La17": [2.8, 2.2, -1.4], "O137": [-2.63, -0.5, 2.79], "La2": [-0.32, 2.22, -4.1], "La3": [-3.09, -3.73, -1.39], "O156": [-2.74, -4.13, 0.94], "O47": [-0.54, 4.18, -2.88], "La21": [0.7, -5.01, -1.9], "O81": [-1.18, 5.32, -0.41], "O38": [-3.63, -1.15, -4.01], "La10": [4.61, -1.12, -3.14], "La18": [-1.27, -1.63, -5.37], "O37": [-2.52, -4.32, -3.53], "O49": [-5.27, -2.93, -1.77], "La4": [-3.06, 4.37, -3.37], "O166": [-4.08, 4.97, -1.25], "O181": [0.34, -3.28, -5.83], "O79": [-1.2, 3.49, -6.11], "O66": [-0.39, -0.42, -7.13], "La23": [-4.5, 0.45, -5.6], "La13": [-4.19, -3.54, -5.03], "O204": [4.83, -2.41, -5.13], "O44": [-3.14, -1.56, -6.81], "La14": [-0.48, -5.28, -6.62], "O69": [-5.12, 5.48, -4.14], "O76": [-2.83, -4.77, -6.63], "O197": [1.07, 4.62, -8.15], "O57": [-0.59, -4.03, -8.64], "La25": [4.81, -2.03, -8.49], "La6": [-2.98, -3.92, -8.91], "La31": [3.57, 5.3, -8.09], "O41": [-5.46, -4.28, -8.81], "La27": [5.1, -5.09, -11.27]}}, "higher_forms_without_the_electronic_search": {"HSE06": [{"eV_higher": 0.07, "net_spin_moment_mu_B": 0, "new_bonds_angstrom": {"La3–O81": 3.05, "La15–O71": 2.66, "La15–H211": 2.66, "La17–O47": 2.58, "La18–O77": 2.71, "La26–O47": 2.5, "La27–O41": 2.58, "La29–O75": 2.64, "O200–H211": 0.99}, "broken_bonds_angstrom": {"La4–O47": 4.13, "La10–O77": 3.48, "La13–O41": 4.05, "La14–O47": 4.96, "La18–O37": 3.71}}], "r²SCAN": [{"eV_higher": 0.08, "net_spin_moment_mu_B": 0, "new_bonds_angstrom": {"La15–O71": 2.41, "La15–O80": 2.8, "La21–O75": 2.66, "O200–H211": 0.97}, "broken_bonds_angstrom": {"La15–O75": 4.65, "La15–O200": 3.21}}, {"eV_higher": 0.12, "net_spin_moment_mu_B": 0, "new_bonds_angstrom": {"La15–O71": 2.51, "La15–O80": 3.07, "O200–H211": 0.97}, "broken_bonds_angstrom": {"La15–O75": 3.27}}, {"eV_higher": 0.59, "net_spin_moment_mu_B": 0, "new_bonds_angstrom": {"La26–O64": 2.88, "O67–H211": 0.99}, "broken_bonds_angstrom": {"La16–O67": 3.5, "La28–O64": 3.62}}, {"eV_higher": 0.85, "net_spin_moment_mu_B": 0, "new_bonds_angstrom": {"La16–H211": 2.67, "La29–H211": 2.77, "O67–H211": 0.97}}]}}, {"charge": "0", "formation_energy_eV": {"HSE06": 0.92, "HISS": 0.89, "r²SCAN": 0.96}, "in_HSE06": {"net_spin_moment_mu_B": 1, "atoms": [{"atom": "H211", "bonds_angstrom": {"O200": 0.984}, "iao_charge": 0.3}, {"atom": "La15", "bonds_angstrom": {"O77": 2.23, "O56": 2.386, "O193": 2.407, "O71": 2.422, "O80": 2.926}, "iao_charge": 1.0, "iao_charge_in_the_clean_stack": 1.11}, {"atom": "O75", "bonds_angstrom": {"La17": 2.328, "La2": 2.417, "La26": 2.433, "La21": 2.442}, "bond_angles_degrees": [94.7, 105.9, 106.3, 108.8, 113.4, 123.7], "iao_charge": -0.68, "iao_charge_in_the_clean_stack": -0.75}, {"atom": "O200", "bonds_angstrom": {"H211": 0.984, "Hf92": 2.112, "La22": 2.353}, "bond_angles_degrees": [104.8, 113.1, 140.5], "iao_charge": -0.75, "iao_charge_in_the_clean_stack": -0.73}], "new_bonds_angstrom": {"La15–O71": 2.42, "La15–O80": 2.93, "La21–O75": 2.44, "O200–H211": 0.98}, "broken_bonds_angstrom": {"La15–O75": 4.83, "La15–O200": 3.27}, "largest_move_of_a_host_atom_angstrom": {"within 5 Å": 1.7, "beyond": 0.59}, "hirshfeld_spins": {"La29": 0.19, "La26": 0.18, "La15": 0.14, "H211": 0.1}, "hyperfine_couplings_MHz": [{"atom": "La29", "isotope": "La-139", "isotropic": 203.9, "principal_values": [176.7, 180.8, 254.2]}, {"atom": "La26", "isotope": "La-139", "isotropic": 209.1, "principal_values": [188.0, 190.3, 249.0]}, {"atom": "La15", "isotope": "La-139", "isotropic": 133.5, "principal_values": [119.2, 121.9, 159.3]}, {"atom": "La17", "isotope": "La-139", "isotropic": 35.9, "principal_values": [30.0, 31.1, 46.6]}], "localised_orbitals": [{"eV": 3.06, "spin": "up", "filling": 1.0, "share_on_the_near_atoms": 0.84, "largest_shares": {"H211": 0.33, "La29": 0.11, "La26": 0.09, "La15": 0.07}}, {"eV": 4.61, "spin": "down", "filling": 0.0, "share_on_the_near_atoms": 0.68, "largest_shares": {"H211": 0.21, "La29": 0.07, "La15": 0.06, "La26": 0.06}}], "included_correction_for_periodic_images_eV": -0.02, "near_atoms_angstrom": {"H211": [0.0, 0.0, 0.0], "O200": [0.49, -0.34, 0.78], "O62": [1.32, 2.24, 0.52], "Hf92": [1.06, 1.18, 2.13], "O135": [-0.98, 1.92, 2.01], "La15": [1.25, -1.75, -2.08], "La26": [-0.92, 2.88, -0.34], "La22": [1.68, -2.25, 1.49], "O67": [-3.08, -1.33, -0.09], "O56": [-1.07, -1.82, -2.62], "O193": [3.12, -0.43, -1.33], "O85": [-0.78, -2.7, 2.03], "La29": [-2.63, 0.06, -2.29], "La17": [2.62, 2.03, -1.45], "O42": [2.81, -0.04, 2.46], "O75": [0.66, 3.05, -2.18], "O137": [-2.6, -0.46, 2.77], "O80": [0.74, -3.78, -0.03], "O77": [2.02, -1.2, -4.1], "La2": [-0.47, 2.46, -4.23], "O71": [2.32, -3.81, -2.76], "La21": [0.75, 5.49, -2.14]}}, "higher_forms_without_the_electronic_search": {"r²SCAN": [{"eV_higher": 0.31, "net_spin_moment_mu_B": 1, "new_bonds_angstrom": {"La15–O71": 2.43, "La15–O80": 2.74, "La21–O75": 2.65, "O200–H211": 0.97}, "broken_bonds_angstrom": {"La15–O75": 4.67}}, {"eV_higher": 0.42, "net_spin_moment_mu_B": 1, "new_bonds_angstrom": {"La3–H211": 2.56, "La15–H211": 2.51, "La26–O64": 2.64, "La35–O80": 2.56, "O56–H211": 1.01, "Hf107–O140": 2.72, "Hf108–O194": 2.38, "Hf128–O206": 2.47}, "broken_bonds_angstrom": {"La3–O38": 3.48, "La28–O64": 3.85, "Hf92–O194": 3.65, "Hf108–O208": 2.9}}, {"eV_higher": 1.04, "net_spin_moment_mu_B": 1, "new_bonds_angstrom": {"La15–H211": 2.77, "La21–H211": 2.56, "La26–O64": 2.72, "La35–O80": 2.79}, "broken_bonds_angstrom": {"La28–O64": 3.77}}]}}, {"charge": "−1", "formation_energy_eV": {"HSE06": 2.84, "HISS": 3.27, "r²SCAN": 2.16}, "in_HSE06": {"net_spin_moment_mu_B": 0, "atoms": [{"atom": "H211", "bonds_angstrom": {"La21": 2.446, "La3": 2.559, "La15": 2.57}, "bond_angles_degrees": [103.1, 108.9, 111.8], "iao_charge": -0.31}, {"atom": "La3", "bonds_angstrom": {"O37": 2.239, "O67": 2.436, "O156": 2.446, "O56": 2.457, "O49": 2.486, "H211": 2.559}, "iao_charge": 1.05, "iao_charge_in_the_clean_stack": 1.1}, {"atom": "O38", "bonds_angstrom": {"La23": 2.319, "La29": 2.438, "La10": 2.509, "La13": 2.586, "La18": 3.051}, "iao_charge": -0.69, "iao_charge_in_the_clean_stack": -0.69}, {"atom": "O166", "bonds_angstrom": {"La4": 2.345, "La32": 2.391, "La28": 2.47, "La30": 2.481}, "bond_angles_degrees": [87.4, 100.4, 102.5, 107.6, 108.1, 140.8], "iao_charge": -0.69, "iao_charge_in_the_clean_stack": -0.71}, {"atom": "La13", "bonds_angstrom": {"O204": 2.272, "O37": 2.304, "O69": 2.484, "O76": 2.566, "O38": 2.586, "O44": 2.626}, "iao_charge": 1.08, "iao_charge_in_the_clean_stack": 1.11}, {"atom": "O41", "bonds_angstrom": {"La25": 2.349, "La31": 2.521, "La6": 2.575, "La27": 2.675}, "bond_angles_degrees": [87.8, 97.0, 101.0, 106.9, 110.8, 147.9], "iao_charge": -0.78, "iao_charge_in_the_clean_stack": -0.76}, {"atom": "La28", "bonds_angstrom": {"O49": 2.34, "O71": 2.428, "O69": 2.469, "O166": 2.47, "O87": 2.53, "O43": 2.812}, "iao_charge": 1.17, "iao_charge_in_the_clean_stack": 1.21}, {"atom": "O64", "bonds_angstrom": {"La21": 2.233, "La17": 2.336, "La35": 2.512, "La26": 2.546}, "bond_angles_degrees": [93.7, 96.6, 97.8, 102.1, 113.7, 143.9], "iao_charge": -0.67, "iao_charge_in_the_clean_stack": -0.69}], "new_bonds_angstrom": {"La3–H211": 2.56, "La15–H211": 2.57, "La21–H211": 2.45, "La23–O52": 3.12, "La26–O64": 2.55, "La27–O41": 2.67, "La35–O80": 2.43, "Hf107–O140": 2.72, "Hf108–O194": 2.35, "Hf128–O206": 2.43}, "broken_bonds_angstrom": {"La3–O38": 3.5, "La3–O166": 3.36, "La13–O41": 3.9, "La28–O64": 4.11, "Hf92–O194": 3.69, "Hf108–O208": 2.94}, "largest_move_of_a_host_atom_angstrom": {"within 5 Å": 0.92, "beyond": 0.86}, "localised_orbitals": [{"eV": 0.05, "spin": "both", "filling": 1.0, "share_on_the_near_atoms": 0.7, "largest_shares": {"H211": 0.39, "O80": 0.08, "O56": 0.07}}], "included_correction_for_periodic_images_eV": 0.02, "near_atoms_angstrom": {"O200": [0.56, -0.67, 0.56], "Hf92": [0.72, 0.66, 1.98], "O75": [0.35, 1.24, -2.06], "La15": [0.95, -1.05, -1.99], "O62": [1.37, 2.04, 0.81], "O135": [-1.11, 1.71, 1.98], "La26": [-0.81, 2.84, -0.31], "O67": [-3.03, -1.27, -0.08], "H211": [-0.17, -3.13, -0.98], "La22": [1.73, -2.49, 1.34], "O56": [-1.23, -1.5, -2.78], "O193": [3.2, -0.38, -1.29], "O85": [-0.73, -2.79, 2.02], "La17": [2.57, 1.96, -1.38], "La29": [-2.74, 0.25, -2.41], "O42": [2.74, 0.04, 2.44], "O137": [-2.69, -0.38, 2.75], "O64": [1.38, 3.94, -1.03], "La3": [-2.65, -3.12, -1.6], "O156": [-2.59, -3.96, 0.69], "La35": [2.34, 4.32, 1.26], "O71": [2.6, -4.12, -2.66], "La18": [-1.28, -1.48, -5.23], "La21": [0.66, -5.19, -2.02], "La10": [4.59, -0.95, -3.19], "La30": [-5.08, 2.62, -0.92], "O38": [-4.05, -1.02, -4.03], "O43": [4.22, 3.5, -2.29], "O37": [-2.63, -4.05, -3.64], "O49": [-5.11, -2.76, -1.75], "La32": [-3.76, 5.0, 1.05], "La4": [-3.11, 4.61, -3.34], "O166": [-4.21, 4.91, -1.29], "La28": [4.74, -4.8, -1.73], "La23": [-4.41, 0.68, -5.56], "O204": [4.64, -2.44, -5.01], "O87": [5.02, -5.28, 0.73], "La13": [-4.29, -3.37, -5.08], "O44": [-3.07, -1.78, -6.77], "O69": [-5.28, -5.34, -3.93], "O76": [-2.86, -4.9, -6.57], "La25": [4.74, -2.03, -8.46], "La6": [-2.98, -3.92, -8.79], "La31": [3.53, 5.28, -8.0], "O41": [5.47, -4.25, -8.67], "La27": [5.14, -5.13, -11.17]}}, "higher_forms_without_the_electronic_search": {"r²SCAN": [{"eV_higher": 0.08, "net_spin_moment_mu_B": 0, "new_bonds_angstrom": {"La2–H211": 2.78, "La15–O71": 2.57, "La15–O80": 2.96, "La15–H211": 2.62, "La21–O75": 2.39, "La26–H211": 2.78, "La29–H211": 2.6}, "broken_bonds_angstrom": {"La15–O75": 4.8}}, {"eV_higher": 0.41, "net_spin_moment_mu_B": 0, "new_bonds_angstrom": {"La26–H211": 2.48, "La29–H211": 2.54, "Hf128–H211": 2.07}}, {"eV_higher": 0.74, "net_spin_moment_mu_B": 0, "new_bonds_angstrom": {"La15–H211": 2.49, "La24–O70": 2.58, "La26–H211": 2.33, "La29–H211": 2.28}, "broken_bonds_angstrom": {"La8–O70": 3.25}}, {"eV_higher": 0.93, "net_spin_moment_mu_B": 0, "new_bonds_angstrom": {"La15–H211": 2.58, "La26–H211": 2.31, "La29–H211": 2.28, "La35–O80": 2.86, "Hf108–O194": 2.4, "Hf128–O206": 2.47}, "broken_bonds_angstrom": {"La28–O64": 3.42, "Hf92–O194": 3.6, "Hf108–O208": 2.89}}]}}], "charges_tried_and_not_held": {"r²SCAN": {"−2": "an electron lay in the stack's own empty states, wholly or in part"}}, "agreement_of_the_functionals": {"formation_energies_of_one_sign": "3 of 3"}, "run_times": ["r²SCAN relaxation in our DFT code, 33 runs (210 to 211 atoms): 86 to 1,627 s each on 16 vCPUs (AMD EPYC, AMD EPYC 9755, Intel Xeon, Intel Xeon 6975P-C).", "search of the defect's forms with the learned potential PET-MAD, 2 runs (211 atoms): 370 to 398 s each on 16 vCPUs (AMD EPYC).", "r²SCAN single point with a search for lower states in our DFT code, 4 runs (210 to 211 atoms): 374 to 605 s each on 16 vCPUs (AMD EPYC, Intel Xeon).", "r²SCAN rough single points on the proposed forms in our DFT code, 4 runs (211 atoms): 202 to 464 s each on 16 vCPUs (AMD EPYC, Intel Xeon).", "relaxations with a learned potential, and not DFT, 6 runs (211 atoms): 10 to 27 s each on one shared H100.", "HSE06 relaxation in our DFT code, 2 runs (210 to 420 atoms): 26 to 34 s each on one H200.", "HSE06 single point with a search for lower states in our DFT code (210 atoms): 53 s on one H200.", "HSE06 relaxation in our DFT code, 3 runs (211 atoms): 783 to 1,106 s each on 16 vCPUs (AMD EPYC, Intel Xeon).", "HSE06 relaxation in our DFT code (211 atoms): 1,034 s on 32 vCPUs (AMD EPYC).", "HSE06 single point with a search for lower states in our DFT code, 6 runs (211 atoms): 55 to 163 s each on one H100.", "HISS single point with a search for lower states in our DFT code, 3 runs (211 atoms): 71 to 97 s each on one H100.", "HISS single point with a search for lower states in our DFT code (210 atoms): 81 s on one H200.", "TASK single point with a search for lower states in our DFT code, 3 runs (211 atoms): 18 to 23 s each on one H100.", "TASK single point with a search for lower states in our DFT code (210 atoms): 364 s on 16 vCPUs (AMD EPYC).", "r²SCAN relaxation in our DFT code (210 atoms): 15 s on one H100.", "HSE06 relaxation in our DFT code, 3 runs (421 atoms): 83 to 179 s each on one H100."]}